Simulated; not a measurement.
{"formula": "NbNiSe3", "space_group": "P2_1/m", "property": "orbital make-up of the electronic states", "method": {"name": "r²SCAN+rVV10, with Löwdin's projections of the states", "program": "our DFT code", "known_error": "In our tests on 61 crystals, our DFT code and VASP agreed within 0.05 eV on a centre and 1 point on a share nine times in ten, but another choice of orbitals often changes a share by 10 to 60% of itself, and typically moves a centre by 0.1 eV, or by 0.3 for an early metal's d and 0.7 for a metal's p."}, "notes": ["Our DFT code projects the states on free atoms' orbitals, made orthogonal by Löwdin's method, and our own script averages over energy, so counts and shares are approximate.", "A shell's centre is the mean energy of the middle 80% of its filled states, over all its element's atoms, and its marks are the means around their 10% and 90% points. Its count includes its share of the bonds, so a formally empty shell has one too.", "Energies are from the Fermi level, and states are counted down to −12 eV, or −17 for Nb 4d and Se 4p. A shell may have gaps between its marks, so its centre is a mean and needn't be a level. Weight in a distant band can pull a mark far out, and the centre too.", "Densities of states are of both spins, and are converged to about 5%, except beside narrow peaks and in dips. Those at the Fermi level are averaged over about 0.1 eV, so beside a steep edge they take in its tail.", "The rest of the states lies in shells that aren't named, such as most elements' outer s, or in no orbital, as between the atoms. Most metals' empty p shells aren't projected on, so their neighbours' counts and shares take in part of that weight.", "These states are calculated without spin–orbit coupling, which would split Se 4p."], "structure": {"cell": {"a": 6.043, "b": 3.476, "c": 10.323, "beta": 98.47}, "sites": [["Ni", "2e", 0.178, 0.25, 0.2603], ["Nb", "2e", 0.5066, 0.25, 0.8096], ["Se", "2e", 0.2608, 0.25, 0.0439], ["Se", "2e", 0.682, 0.25, 0.6083], ["Se", "2e", 0.7981, 0.25, 0.2708]], "relaxed_in": "r²SCAN+rVV10", "starting_structure": "a calculated one from the Alexandria database"}, "values": {"filled_shells": {"Ni 3d": {"electrons_per_atom": 8.7, "centre_eV": -1.97, "lower_mark_eV": -3.9, "upper_mark_eV": -0.6}, "Nb 4d": {"electrons_per_atom": 4.1, "centre_eV": null, "lower_mark_eV": null, "upper_mark_eV": -0.8}, "Se 4p": {"electrons_per_atom": 4.4, "centre_eV": -3.31, "lower_mark_eV": -5.3, "upper_mark_eV": -0.9}}, "states_at_the_fermi_level_per_eV_per_atom": 0.43, "mean_states_per_eV_per_atom_in_ranges_from_the_fermi_level": {"−1.5 to 0 eV": 0.89, "−0.3 to 0 eV": 0.6, "0 to 0.3 eV": 0.47, "0 to 1.5 eV": 0.38}, "shares_at_the_fermi_level_percent": {"Se 4p": 40, "Ni 3d": 38, "Nb 4d": 18, "the rest": 4}, "states_at_the_fermi_level_per_eV_per_atom_of_its_element": {"Ni 3d": 0.83, "Nb 4d": 0.38, "Se 4p": 0.29}}, "ground_state": {"method": "r²SCAN+rVV10", "program": "our DFT code", "energy_above_hull_meV_per_atom": 113, "magnetic_order": "none"}, "notes_on_the_results": {"notes": ["Part of Nb 4d lies far down, among the s bands, which pull its lower mark down to −8.3 eV, and can pull its centre too, which comes out at −3.10 eV, so neither is given as a value.", "Within 1.5 eV of the Fermi level the density of states, per eV and atom and averaged over about 0.1 eV, is highest (1.34) at the lower end of that range. Within 1.5 eV of the Fermi level it is lowest (0.17) at +0.55 eV."]}, "run_times": {"this_property": ["Our DFT code, r²SCAN+rVV10 single point with density of states (10 atoms, 240 k-points, 1,463-point k-mesh for the density of states): 56 s on 16 vCPUs (Intel Xeon)."]}}